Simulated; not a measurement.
{"formula": "Sr2B5O9(OH)·H2O", "space_group": "P1", "property": "dielectric response", "method": {"name": "r²SCAN perturbation theory, at 0 K", "program": "dft"}, "notes": ["Any group that turns in the real crystal, and would add to the static permittivity, is held here in one orientation.", "The indices and the reflectance, at normal incidence, hold well below the gap and above the vibrations, and the polarisability is by Clausius and Mossotti's relation. A single permittivity is a mean over directions, and the single index and the reflectance follow from the mean electronic permittivity. The principal indices are listed lowest first, and the birefringence is their spread.", "Tensors have x along a and y in the plane of a and b, and a Born tensor is that of the atom at its site's listed position, with a row for each direction of the field. An element's sites are numbered in the structure's order.", "The listed frequencies are harmonic, at Γ and transverse, with each degenerate set given once. Stability away from Γ wasn't calculated.", "The static permittivity is for a cell that keeps its shape, so it leaves out any part from a piezoelectric strain.", "The remaining notes are on the crystal's structure and ground state.", "The gap in r²SCAN is typically 20 to 30% too narrow, by our tests."], "caution": "Some of these results are doubtful; see the notes after them.", "structure": {"cell": {"a": 6.495, "b": 6.512, "c": 11.329, "alpha": 88.33, "beta": 86.12, "gamma": 61.37}, "sites": [["Sr", "1a", 0, 0, 0], ["Sr", "1a", 0.0033, 0.813, 0.4759], ["Sr", "1a", 0.4132, 0.9532, 0.6879], ["Sr", "1a", 0.4126, 0.4544, 0.1946], ["H", "1a", 0.925, 0.6468, 0.7259], ["H", "1a", 0.9633, 0.2597, 0.2273], ["H", "1a", 0.8685, 0.2076, 0.7617], ["H", "1a", 0.8976, 0.7481, 0.2353], ["H", "1a", 0.9232, 0.9395, 0.7349], ["H", "1a", 0.9198, 1.0316, 0.233], ["B", "1a", 0.3119, 0.3432, 0.9563], ["B", "1a", 0.353, 0.1617, 0.4163], ["B", "1a", 0.4028, 0.4138, 0.7477], ["B", "1a", 0.4158, 0.9181, 0.2393], ["B", "1a", 0.4949, 0.6029, 0.9089], ["B", "1a", 0.493, 0.4109, 0.5218], ["B", "1a", 0.5301, 0.9153, 0.0144], ["B", "1a", 0.5754, 0.7247, 0.4329], ["B", "1a", 0.8715, 0.5236, 0.9949], ["B", "1a", 0.9055, 0.3313, 0.4746], ["O", "1a", 0.0163, 0.7919, 0.2487], ["O", "1a", 0.0963, 0.3571, 0.0148], ["O", "1a", 0.1381, 0.1691, 0.4789], ["O", "1a", 0.3097, 0.3139, 0.8276], ["O", "1a", 0.3185, 0.5623, 0.9772], ["O", "1a", 0.3363, 0.1367, 0.2852], ["O", "1a", 0.3727, 0.372, 0.4266], ["O", "1a", 0.3987, 0.3584, 0.6333], ["O", "1a", 0.4004, 0.881, 0.1228], ["O", "1a", 0.4413, 0.8475, 0.9156], ["O", "1a", 0.441, 0.6571, 0.5192], ["O", "1a", 0.497, 0.5499, 0.7811], ["O", "1a", 0.5033, 0.7252, 0.3109], ["O", "1a", 0.5109, 0.1457, 0.0079], ["O", "1a", 0.5511, 0.9525, 0.4603], ["O", "1a", 0.7306, 0.4449, 0.9512], ["O", "1a", 0.7499, 0.2541, 0.5118], ["O", "1a", 0.7867, 0.7529, 0.0234], ["O", "1a", 0.8305, 0.5535, 0.4344], ["O", "1a", 0.8507, 0.2111, 0.2076], ["O", "1a", 0.8512, 0.7934, 0.6846], ["O", "1a", 0.9887, 0.0471, 0.7706]], "relaxed_in": "r²SCAN", "starting_structure": "a measured one from the Crystallography Open Database"}, "values": {"static_permittivity": 7.55, "electronic_permittivity": 2.64, "ionic_permittivity": 4.91, "refractive_index": 1.62, "principal_refractive_indices": [1.61, 1.618, 1.642], "birefringence": 0.032, "reflectance_below_the_gap": 0.056, "electronic_polarisability_Å3_per_formula_unit": 17.7, "static_permittivity_tensor": [[7.4, -0.09, 0.15], [-0.09, 6.66, 0.31], [0.15, 0.31, 8.59]], "electronic_permittivity_tensor": [[2.62, 0.03, 0.02], [0.03, 2.68, 0.01], [0.02, 0.01, 2.6]], "born_charges_e": [{"site": "Sr1", "mean": 2.47, "tensor": [[2.57, -0.04, -0.02], [-0.03, 2.59, -0.01], [0.01, -0.03, 2.26]]}, {"site": "Sr2", "mean": 2.46, "tensor": [[2.59, -0.04, 0.01], [-0.03, 2.47, 0.11], [-0.05, 0.05, 2.32]]}, {"site": "Sr3", "mean": 2.47, "tensor": [[2.31, 0.14, -0.03], [0.14, 2.43, -0.04], [-0.05, -0.01, 2.67]]}, {"site": "Sr4", "mean": 2.47, "tensor": [[2.28, 0.11, 0.01], [0.05, 2.57, 0], [0.03, 0.01, 2.55]]}, {"site": "H1", "mean": 0.3, "tensor": [[0.39, -0.06, -0.03], [-0.05, 0.21, 0.06], [-0.03, 0.06, 0.31]]}, {"site": "H2", "mean": 0.43, "tensor": [[0.48, 0, 0], [-0.06, 0.35, 0.02], [0.02, 0.03, 0.47]]}, {"site": "H3", "mean": 0.41, "tensor": [[0.34, -0.09, -0.03], [-0.04, 0.44, 0.07], [-0.04, 0.07, 0.44]]}, {"site": "H4", "mean": 0.33, "tensor": [[0.26, -0.02, -0.03], [-0.02, 0.26, -0.01], [-0.03, 0, 0.46]]}, {"site": "H5", "mean": 0.88, "tensor": [[1.12, 0.83, 0.46], [0.75, 0.94, 0.41], [0.52, 0.5, 0.57]]}, {"site": "H6", "mean": 0.86, "tensor": [[0.27, 0.2, -0.07], [0.27, 1.95, -0.29], [-0.08, -0.34, 0.35]]}, {"site": "B1", "mean": 2.49, "tensor": [[2.53, 0.15, -0.33], [-0.17, 2.47, -0.21], [0.04, -0.15, 2.47]]}, {"site": "B2", "mean": 2.49, "tensor": [[2.56, 0.22, -0.1], [-0.04, 2.6, 0.25], [0.06, 0.09, 2.31]]}, {"site": "B3", "mean": 2.06, "tensor": [[1.87, 0.84, -0.07], [0.86, 1.36, 0.12], [0.11, 0.24, 2.93]]}, {"site": "B4", "mean": 2.06, "tensor": [[0.8, 0.15, 0.31], [0.2, 2.55, 0.06], [0.45, 0.04, 2.84]]}, {"site": "B5", "mean": 2.38, "tensor": [[2.58, 0.05, 0.24], [0.26, 2.23, 0.09], [0.2, 0.08, 2.33]]}, {"site": "B6", "mean": 2.51, "tensor": [[2.64, 0, 0.2], [0.18, 2.31, 0.06], [-0.21, -0.11, 2.58]]}, {"site": "B7", "mean": 2.5, "tensor": [[2.33, 0.09, -0.01], [0.1, 2.68, 0.11], [-0.28, -0.01, 2.48]]}, {"site": "B8", "mean": 2.4, "tensor": [[2.23, -0.03, -0.03], [-0.07, 2.56, -0.36], [0.08, -0.2, 2.41]]}, {"site": "B9", "mean": 2.08, "tensor": [[2.61, -0.35, 0.6], [-0.21, 2.7, 0.23], [0.47, 0.38, 0.94]]}, {"site": "B10", "mean": 2.09, "tensor": [[2.68, -0.36, -0.35], [-0.29, 2.68, -0.5], [-0.44, -0.4, 0.92]]}, {"site": "O1", "mean": -1.45, "tensor": [[-1.03, 0.1, 0.11], [0.07, -1.87, 0.05], [0.09, 0.12, -1.46]]}, {"site": "O2", "mean": -1.72, "tensor": [[-2.5, 0.53, 0.12], [0.52, -1.63, 0.09], [0.19, 0.03, -1.03]]}, {"site": "O3", "mean": -1.73, "tensor": [[-2.48, 0.57, 0.26], [0.63, -1.63, 0.02], [0.33, 0.01, -1.07]]}, {"site": "O4", "mean": -1.63, "tensor": [[-1.29, -0.37, 0.37], [-0.32, -1.21, 0.09], [0.28, 0.06, -2.4]]}, {"site": "O5", "mean": -1.76, "tensor": [[-1.91, -0.51, 0.27], [-0.44, -1.84, 0.01], [0.15, -0.04, -1.54]]}, {"site": "O6", "mean": -1.66, "tensor": [[-1.05, -0.26, -0.13], [-0.31, -1.95, -0.42], [-0.24, -0.37, -1.98]]}, {"site": "O7", "mean": -1.79, "tensor": [[-1.83, -0.56, -0.47], [-0.49, -1.86, -0.26], [-0.38, -0.22, -1.67]]}, {"site": "O8", "mean": -1.7, "tensor": [[-1.15, -0.24, 0.16], [-0.27, -1.14, -0.02], [0.12, 0, -2.82]]}, {"site": "O9", "mean": -1.76, "tensor": [[-1.25, -0.11, 0.16], [-0.1, -1.21, -0.06], [0.08, 0.01, -2.81]]}, {"site": "O10", "mean": -1.73, "tensor": [[-1.58, -0.3, -0.35], [-0.33, -1.9, -0.24], [-0.33, -0.26, -1.71]]}, {"site": "O11", "mean": -1.76, "tensor": [[-1.75, -0.32, 0.26], [-0.39, -2.01, 0.17], [0.34, 0.21, -1.51]]}, {"site": "O12", "mean": -1.63, "tensor": [[-1.52, -0.56, -0.38], [-0.58, -1.42, -0.27], [-0.41, -0.33, -1.95]]}, {"site": "O13", "mean": -1.65, "tensor": [[-1.05, -0.1, -0.37], [-0.1, -1.69, 0.46], [-0.38, 0.39, -2.22]]}, {"site": "O14", "mean": -1.76, "tensor": [[-1.43, -0.05, -0.07], [0, -2.53, 0.26], [-0.11, 0.36, -1.31]]}, {"site": "O15", "mean": -1.74, "tensor": [[-1.47, 0.09, -0.16], [0.09, -2.34, 0.07], [-0.18, 0.09, -1.4]]}, {"site": "O16", "mean": -1.65, "tensor": [[-2.3, 0.2, -0.54], [0.11, -1.58, 0.05], [-0.53, 0.04, -1.07]]}, {"site": "O17", "mean": -1.65, "tensor": [[-2.34, 0.21, 0.35], [0.18, -1.63, 0.03], [0.45, 0.04, -0.97]]}, {"site": "O18", "mean": -1.64, "tensor": [[-1.67, 0.23, -0.13], [0.19, -2.32, -0.19], [-0.02, -0.29, -0.91]]}, {"site": "O19", "mean": -1.65, "tensor": [[-1.63, 0.24, 0.02], [0.22, -2.42, 0.34], [0, 0.32, -0.92]]}, {"site": "O20", "mean": -1.33, "tensor": [[-1.01, 0, 0.06], [0.06, -1.85, 0.14], [0.04, 0.1, -1.13]]}, {"site": "O21", "mean": -1.43, "tensor": [[-1.74, -0.18, -0.1], [-0.17, -1.15, -0.24], [-0.08, -0.28, -1.39]]}, {"site": "O22", "mean": -1.32, "tensor": [[-1.45, -0.36, -0.16], [-0.38, -1.16, -0.25], [-0.19, -0.29, -1.33]]}], "infrared_active_frequencies_cm-1": [48, 64, 74, 80, 87, 93, 100, 110, 117, 127, 130, 140, 143, 146, 146, 154, 155, 155, 162, 172, 188, 194, 199, 212, 223, 229, 236, 249, 249, 255, 264, 273, 276, 282, 317, 321, 343, 354, 363, 382, 388, 399, 409, 422, 425, 444, 446, 454, 459, 480, 482, 490, 500, 519, 521, 531, 566, 569, 576, 580, 586, 589, 603, 606, 614, 632, 649, 659, 672, 702, 706, 713, 727, 730, 738, 748, 764, 766, 803, 811, 819, 824, 837, 847, 863, 882, 892, 904, 918, 923, 924, 934, 948, 957, 970, 988, 1007, 1078, 1080, 1083, 1111, 1118, 1132, 1144, 1162, 1179, 1224, 1328, 1334, 1340, 1380, 1395, 1402, 1410, 1423, 1680, 1688, 1795, 1901, 3732, 3746, 3786, 3803], "permittivity_that_each_adds": [0.0, 0.23, 0.02, 0.39, 0.08, 0.16, 0.13, 0.05, 0.05, 0.14, 0.01, 0.15, 0.1, 0.16, 0.05, 0.17, 0.29, 0.09, 0.03, 0.2, 0.15, 0.3, 0.03, 0.01, 0.09, 0.02, 0.04, 0.02, 0.03, 0.01, 0.09, 0.03, 0.01, 0.0, 0.0, 0.01, 0.0, 0.0, 0.01, 0.0, 0.0, 0.0, 0.0, 0.02, 0.04, 0.02, 0.0, 0.01, 0.02, 0.02, 0.03, 0.01, 0.11, 0.0, 0.0, 0.0, 0.0, 0.02, 0.01, 0.0, 0.0, 0.03, 0.02, 0.02, 0.02, 0.0, 0.0, 0.0, 0.0, 0.02, 0.0, 0.01, 0.01, 0.01, 0.01, 0.01, 0.04, 0.0, 0.01, 0.01, 0.01, 0.0, 0.07, 0.03, 0.01, 0.03, 0.03, 0.02, 0.01, 0.05, 0.02, 0.06, 0.07, 0.11, 0.11, 0.06, 0.02, 0.01, 0.0, 0.01, 0.01, 0.01, 0.0, 0.01, 0.0, 0.01, 0.0, 0.04, 0.03, 0.03, 0.03, 0.0, 0.0, 0.01, 0.0, 0.0, 0.01, 0.04, 0.04, 0.0, 0.0, 0.0, 0.0], "other_optical_frequencies_cm-1": [], "highest_polar_longitudinal_frequency_cm-1": 3803}, "ground_state": {"method": "r²SCAN", "program": "dft", "energy_above_hull_meV_per_atom": 0, "magnetic_order": "none"}, "notes_on_the_results": {"notes": ["Of the 4.91 that the ions add to the mean permittivity, 0.39 comes from the vibration at 80 cm⁻¹ (kinetic energy 53% Sr and 37% O). The lowest vibration that adds 0.1 or more is at 64 cm⁻¹ (57% Sr and 34% O), and adds 0.23. The polar vibrations' mean frequency, weighted by what each adds and taken over inverse squares, is 139 cm⁻¹.", "The lowest optical vibration's kinetic energy is 47% O, 38% Sr and 13% B, and the highest one's 94% H.", "A proton lies in a short hydrogen bond, which harmonic vibrations describe poorly."], "on_the_method": {"known_error": "In our tests against measurements, in r²SCAN, electronic permittivities of main-group and closed-shell compounds were typically 4% too high (65 crystals), and static ones under 20 were 4% off (85, mostly measured at room temperature), but no tested crystal was molecular or hydrogen-bonded."}}, "run_times": {"this_property": ["r²SCAN DFPT Γ-point phonons, permittivity and Born charges with their ground state (42 atoms, 24 k-points, further k-points of its own for the field's response): 2.0 min on 16 vCPUs (AMD EPYC)."]}}